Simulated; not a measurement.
{"formula": "CrVO4", "space_group": "C2/m", "property": "refractive index and optical absorption", "method": {"name": "r²SCAN+U by independent particles, moved to HSE06's gap, without excitons, local fields, phonons or spin–orbit coupling", "program": "dft", "known_error": "We have no test on magnets, and in our tests on 54 other crystals with direct gaps over 1.2 eV, it missed the refractive index measured below the gap by 3% on average."}, "notes": ["In a magnet one shift for all transitions is crude, and those within an ion's own shell, which colour many such crystals, are missing.", "The onsets share the error of HSE06's gap. In our tests on 44 magnetic insulators of 3d metals, HSE06 missed the measured gap, mostly an edge of absorption, by 0.7 eV on average, and was usually too wide.", "Coordinates of k are in the reciprocal axes of the conventional cell.", "The remaining notes are on the crystal's structure and ground state.", "A crystal with this formula and space group has been made, but this one began from another, predicted structure, and needn't have the same arrangement of atoms.", "In our tests on oxides, the gap in r²SCAN with a U missed measured ones by 0.5 eV on average, and was about as often too wide as too narrow.", "r²SCAN+U can choose the wrong magnetic order, or give one to a crystal that really has none."], "values": {"refractive_index_at_long_wavelengths": 2.44, "electronic_permittivity": 5.94, "refractive_index_at_589_nm": 2.64, "refractive_index_at_589_nm_by_polarisation": {"along b": 2.51, "at 30° from c": 2.59, "at 47° from a": 2.81}, "birefringence_at_long_wavelengths": 0.226, "birefringence_at_589_nm": 0.292, "abbe_number": null, "onset_of_direct_absorption_at_1_per_μm_eV": 2.64, "onset_above_band_gap_eV": 0.27, "onset_of_direct_absorption_at_10_per_μm_eV": 2.93, "direct_absorption_at_589_nm_per_μm": 0, "efficiency_of_an_ideal_solar_cell_0.5_μm_thick_by_direct_absorption_percent": 8.7}, "structure": {"cell": {"a": 11.87, "b": 3.737, "c": 6.426, "beta": 107.59}, "sites": [["Cr", "4i", 0.2058, 0, 0.313], ["V", "4i", 0.1014, 0, 0.7297], ["O", "4i", 0.0488, 0, 0.3473], ["O", "4i", 0.1442, 0, 0.9982], ["O", "4i", 0.2568, 0, 0.643], ["O", "4i", 0.3705, 0, 0.3085]], "relaxed_in": "r²SCAN+U (U = 1 eV on Cr and 1 eV on V)", "starting_structure": "a calculated one from the Open Quantum Materials Database"}, "ground_state": {"method": "r²SCAN+U", "program": "dft", "energy_above_hull_meV_per_atom": 31, "magnetic_order": "ferromagnetic"}, "notes_on_the_results": {"notes": ["Every transition is moved up by 1.17 eV, which makes the least direct gap 2.61 eV, as in HSE06. The band gap in HSE06 is 2.37 eV, and without phonons nothing is absorbed between the two.", "The transition across r²SCAN+U's least direct gap, at a point near k = (0.53, 0.36, 0.19), is weak: its Kane energy 2|p|²/m is 0.05 eV, as a mean over polarisations. No transition at that point up to 3.0 eV higher has a mean Kane energy of 1 eV.", "Some polarisation reaches 1 per μm at 2.61 eV, and at 2.76 eV all of them do, a spread of 0.15 eV. The first polarisation lies along b and the last at 15° from a, 90° apart.", "Up to 10 eV, the mean ε₂, smoothed by 0.1 eV, has peaks of 5.7 at 3.6 eV, 7.7 at 5.3 eV and 6.5 at 6.7 eV.", "The mean index rises by 0.2478 from 656 to 486 nm, for an Abbe number of 6.6, which doesn't count, since the crystal absorbs at or near those wavelengths.", "Sunlight (AM1.5G) offers 7.9 mA/cm² above the band gap of 2.37 eV, of which a film 500 nm thick on a mirror, with no reflection at its front, absorbs 4.6 by direct transitions. With only the radiative loss of a perfect absorber with that gap, a film's efficiency would be 8.7%.", "The remaining notes are on the crystal's structure and ground state.", "The crystal lies 31 meV per atom above another structure of this formula, a measured one (COD 1537316) in space group Cmcm."]}, "run_times": {"this_property": ["HSE06 single point with band energies (12 atoms, 72 k-points, bands at 7 k-points, spin-polarised): 30 s on 16 vCPUs (AMD EPYC).", "r²SCAN+U single point with independent-particle optics (12 atoms, 288 k-points, 106 bands, k·p interpolation between the k-points, spin-polarised): 46 s on 16 vCPUs (AMD EPYC).", "r²SCAN+U single point with independent-particle optics (12 atoms, 288 k-points, 1 k-point for the optics, 36 empty bands, spin-polarised): 27 s on 16 vCPUs (AMD EPYC).", "Together these used 27 vCPU-minutes."]}}